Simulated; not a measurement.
{"formula": "SiP", "space_group": "Cmc2_1", "property": "the band gap in the modified Becke–Johnson potential, a semilocal stand-in for a hybrid", "method": {"name": "the mBJ potential, starting from the crystal as relaxed in r²SCAN+rVV10", "program": "VASP 6.6.1", "run_in": "mBJ", "in_general": "Tran and Blaha's potential (2009) is made for gaps. It is self-consistent on the ground state's structure and magnetic order, without spin–orbit coupling. In our tests against measured gaps, it erred by 0.2 eV without bias for 29 common s–p semiconductors, where r²SCAN was 0.55 too low. mBJ averaged 0.7 too low for wide-gap insulators, 0.4 for empty d shells and 1.3 for copper(I). Open d shells can be far off. VASP gives the potential and its levels, and our own scripts find the band edges.", "caveats": ["The authors of mBJ fitted its two parameters to the measured band gaps of 23 solids, and this crystal may have been among them."]}, "values": {"band_gap_in_mBJ_in_eV": 1.71, "excess_of_the_least_direct_gap_over_the_band_gap_in_mBJ_in_eV": 0.09}, "structure": {"cell": {"a": 3.518, "b": 20.508, "c": 13.827}, "sites": [["Si", "4a", 0, 0.0599, 0], ["Si", "4a", 0, 0.1707, 0.0416], ["Si", "4a", 0, 0.2021, 0.6129], ["Si", "4a", 0, 0.205, 0.4438], ["Si", "4a", 0, 0.4326, 0.9288], ["Si", "4a", 0, 0.4356, 0.0981], ["P", "4a", 0, 0.0004, 0.6401], ["P", "4a", 0, 0.1138, 0.3521], ["P", "4a", 0, 0.2311, 0.9018], ["P", "4a", 0, 0.3106, 0.6423], ["P", "4a", 0, 0.3444, 0.1897], ["P", "4a", 0, 0.4589, 0.3993]], "relaxed_in": "r²SCAN+rVV10", "starting_structure": "a measured one from the Crystallography Open Database"}, "notes_on_the_results": {"notes": ["Band gap in mBJ, by VASP, on the structure that r²SCAN+rVV10 gave: 1.71 eV, indirect, from a point near k = (0.05, 0, 0) to the zone-boundary point k = (0, 1, 0). The least direct gap is 1.80 eV, at a point near k = (0, 0.33, 0). Here k is in the reciprocal axes of the conventional cell.", "The potential's strength c, which follows from the cell's mean of |∇ρ|/ρ, is 1.17. Becke and Johnson's own potential has c = 1.", "Band gap in r²SCAN+rVV10 itself, by our DFT code in the ground state: 1.41 eV, indirect, from a point near k = (0.07, 0.11, 0) to a point near k = (0.36, 0.93, 0)."]}, "run_times": {"this_calculation": ["VASP, mBJ ground state and band-edge search (24 atoms, 20 k-points): 9.7 min on 16 vCPUs (Intel Xeon)."]}}